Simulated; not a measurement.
{"formula": "K2Ti2O5", "space_group": "C2/m", "property": "phonon spectrum", "method": {"name": "harmonic phonons by finite displacements in r²SCAN", "program": "Our DFT code for the forces and phonopy 4.13 for the interpolation, with our own scripts for the force constants and sums", "known_error": "In our tests of r²SCAN, 11 of 136 crystals with a measured structure had an imaginary mode, and in 7 crystals whose lowest mode was at 20i to 73i cm⁻¹, VASP's lay within 9 cm⁻¹ of it."}, "notes": ["The force constants are from frozen waves at 12 distinct wavevectors, on a superlattice that is at least 13 Å across.", "The LO–TO splitting is from Born charges and ε∞ found by perturbation theory in our DFT code with r²SCAN.", "The optical frequencies at Γ are without the shift of the longitudinal modes.", "The zone's boundary is listed only where a wave doubles the cell.", "The dispersion's lines are in the reciprocal axes of the conventional cell, and run from Γ up to the wave that doubles the primitive cell. A point with * is interpolated, which is least sure for the lowest branches, and can make a real mode imaginary. At ζ = 0 the longitudinal modes have their shift for that direction. A mode with * that lies below the lowest calculated one may be the interpolation's own error.", "A negative frequency is an imaginary one.", "Wavevectors q are in the reciprocal axes of the conventional cell.", "The remaining notes are on the crystal's structure and ground state.", "In a wide-gap oxide of Ti, V, Nb, Ta, Mo or W, the gap in r²SCAN is typically 0 to 15% below the measured edge of absorption, by our tests."], "caution": "Some of these results are doubtful; see the notes after them.", "structure": {"cell": {"a": 11.369, "b": 3.782, "c": 6.619, "beta": 99.8}, "sites": [["K", "4i", 0.4042, 0, 0.6511], ["Ti", "4i", 0.1476, 0, 0.9066], ["O", "2a", 0, 0, 0], ["O", "4i", 0.1255, 0, 0.6443], ["O", "4i", 0.3226, 0, 0.014]], "relaxed_in": "r²SCAN", "starting_structure": "a calculated one from the Materials Project"}, "values": {"has_imaginary_modes": true, "most_imaginary_frequency_cm-1": -30, "most_imaginary_at": "q = (0, 1/3, 0)", "highest_frequency_cm-1": 936, "optical_frequencies_at_gamma_cm-1": [-6, 84, 94, 103, 118, 150, 180, 188, 215, 226, 248, 284, 294, 294, 322, 407, 458, 468, 481, 534, 642, 735, 844, 907], "highest_longitudinal_frequency_at_gamma_cm-1": 936, "frequencies_at_zone_boundary_cm-1": {"q = (1/2, 1/2, 0)": [-15, 69, 79, 123, 130, 140, 147, 149, 158, 190, 209, 238, 247, 263, 328, 337, 349, 371, 388, 407, 510, 512, 582, 716, 764, 858, 868], "q = (1, 0, 1/2)": [40, 53, 78, 78, 85, 127, 130, 141, 159, 183, 198, 213, 238, 265, 268, 281, 295, 298, 392, 450, 471, 529, 619, 644, 786, 882, 914], "q = (1, 0, 0)": [41, 65, 79, 91, 104, 104, 118, 126, 173, 191, 202, 211, 219, 263, 269, 279, 294, 295, 409, 457, 471, 529, 644, 653, 781, 873, 903], "q = (1/2, 1/2, 1/2)": [44, 71, 75, 88, 102, 140, 141, 163, 172, 188, 193, 228, 256, 266, 333, 338, 354, 373, 386, 408, 507, 509, 582, 706, 778, 860, 868], "q = (0, 0, 1/2)": [59, 63, 67, 85, 91, 91, 104, 127, 152, 174, 190, 191, 217, 245, 284, 295, 299, 326, 404, 457, 467, 481, 534, 642, 761, 920, 926]}, "dispersion_cm-1": {"(ζ, 0, 0)": {"ζ = 0": [0, 0, 0, 53, 84, 94, 116, 118, 150, 180, 188, 215, 226, 248, 284, 294, 295, 322, 414, 458, 481, 534, 637, 642, 790, 873, 907], "ζ = 1/2*": [35, 51, 65, 83, 86, 95, 118, 132, 147, 185, 188, 217, 220, 252, 271, 279, 293, 341, 393, 461, 476, 532, 643, 645, 786, 871, 906], "ζ = 1": [41, 65, 79, 91, 104, 104, 118, 126, 173, 191, 202, 211, 219, 263, 269, 279, 294, 295, 409, 457, 471, 529, 644, 653, 781, 873, 903]}, "(0, ζ, 0)": {"ζ = 0": [-6, 0, 0, 0, 84, 94, 103, 128, 150, 180, 188, 215, 226, 248, 284, 294, 322, 338, 407, 458, 468, 534, 642, 726, 735, 844, 907], "ζ = 1/4*": [-31, 65, 75, 81, 112, 115, 128, 154, 169, 174, 214, 219, 226, 283, 298, 303, 341, 350, 393, 456, 459, 531, 601, 719, 759, 846, 892], "ζ = 1/2*": [-12, 74, 75, 125, 128, 142, 143, 150, 173, 191, 209, 222, 241, 269, 325, 342, 349, 377, 382, 418, 487, 529, 579, 717, 764, 858, 868], "ζ = 1": [41, 65, 79, 91, 104, 104, 118, 126, 173, 191, 202, 211, 219, 263, 269, 279, 294, 295, 409, 457, 471, 529, 644, 653, 781, 873, 903]}, "(0, 0, ζ)": {"ζ = 0": [0, 0, 0, 5, 84, 94, 117, 118, 150, 188, 212, 215, 226, 248, 284, 294, 295, 322, 407, 458, 468, 481, 534, 642, 761, 907, 936], "ζ = 1/4*": [33, 40, 58, 69, 85, 87, 109, 111, 161, 189, 194, 201, 222, 246, 284, 294, 298, 324, 405, 458, 468, 481, 534, 642, 761, 912, 933], "ζ = 1/2": [59, 63, 67, 85, 91, 91, 104, 127, 152, 174, 190, 191, 217, 245, 284, 295, 299, 326, 404, 457, 467, 481, 534, 642, 761, 920, 926]}}, "density_of_states": {"bin_width_cm-1": 50, "percent_of_modes": [3, 13, 12, 10, 10, 7, 8, 6, 3, 4, 4, 3, 1, 1, 2, 3, 0, 6, 2], "percent_imaginary": 0.3}, "mean_frequency_cm-1": null, "zero_point_energy_meV_per_atom": null, "vibrational_entropy_J_per_K_mol_atoms": null, "isochoric_heat_capacity_J_per_K_mol_atoms": null}, "ground_state": {"method": "r²SCAN", "program": "our DFT code", "energy_above_hull_meV_per_atom": 0, "magnetic_order": "none"}, "notes_on_the_results": {"notes": ["There are imaginary modes at 3 of the 12 wavevectors that were calculated. The lowest calculated mode is 30i cm⁻¹ at q = (0, 1/3, 0). It has 78% of its kinetic energy on O and 12% on K. O moves furthest. So the crystal would distort at 0 K, unless zero-point motion prevents it. Heat can make such a structure stable, which harmonic phonons can't show.", "The sums over the modes don't count as values, since they need every mode to be real. With every imaginary mode, which is 0.3% of all, taken as a real one of the same size, the sums over the zone give a mean frequency of 332 cm⁻¹, a zero-point energy of 61.7 meV per atom, and at 298 K an entropy of 24.2 and a heat capacity of 19.6 J/(K·mol of atoms). The lowest gap in the spectrum runs from 727 to 735 cm⁻¹."]}, "run_times": {"this_property": ["Our DFT code, r²SCAN single point, 100 runs: from 8 s (9 atoms, 72 k-points) to 34 s (27 atoms, 24 k-points) on 4 vCPUs (AMD EPYC), summing to 34 min.", "Our DFT code, r²SCAN single point, 51 runs (54 atoms, 12 k-points): 13 to 21 s each on 16 vCPUs (AMD EPYC), summing to 15 min.", "Our DFT code, r²SCAN DFPT permittivity and Born charges with their ground state (9 atoms, 72 k-points, further k-points of its own for the field's response): 12 s on 16 vCPUs (AMD EPYC).", "phonopy, phonon spectrum and thermal properties from given force constants (9 atoms): 5 s on 4 vCPUs (AMD EPYC).", "phonopy, phonon density of states from given force constants (9 atoms): 3 s on 4 vCPUs (AMD EPYC).", "phonopy, phonon dispersion from given force constants (9 atoms): 2 s on 4 vCPUs (AMD EPYC).", "Together these used 6.3 vCPU-hours."]}}